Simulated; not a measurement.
{"formula": "Mn5O8", "space_group": "C2/m", "property": "Bader charges", "method": {"name": "r²SCAN+U (U = 1.7 eV on Mn), with Bader's analysis of the density", "program": "our DFT code", "known_error": "In our tests on over 100 crystals, our DFT code's and VASP's mean charges of an element differed by 0.01 e in the median, and by about 0.3 e at most, in perchlorates, where our DFT code's match a calculation with all the electrons."}, "notes": ["Sites are numbered by element in the order of the structure's list, and are given only where an element's atoms differ by 0.05 e or more.", "A Bader charge is not an oxidation state: in a salt it's usually smaller, and in an alloy it also counts how the atoms share the space.", "Our own script averages the atoms' charges, and gives any maximum of the density on a bond between two like atoms of a non-metal or metalloid to those atoms.", "The remaining notes are on the crystal's structure and ground state.", "In our tests on oxides, the gap in r²SCAN with a U missed measured ones by 0.5 eV on average, and was about as often too wide as too narrow.", "r²SCAN+U can choose the wrong magnetic order, or give one to a crystal that really has none."], "structure": {"cell": {"a": 10.357, "b": 5.731, "c": 4.876, "beta": 109.27}, "sites": [["Mn", "2a", 0, 0, 0], ["Mn", "4h", 0, 0.2595, 0.5], ["Mn", "4i", 0.2809, 0, 0.8439], ["O", "4i", 0.1026, 0, 0.4072], ["O", "4i", 0.3944, 0, 0.5644], ["O", "8j", 0.1097, 0.2252, 0.8941]], "relaxed_in": "r²SCAN+U (U = 1.7 eV on Mn)", "starting_structure": "a measured one from the Crystallography Open Database"}, "values": {"mean_charges_e": {"Mn": 1.84, "O": -1.15}, "charges_of_unlike_sites_e": {"Mn1": 1.99, "Mn2": 1.99, "Mn3": 1.61, "O1": -1.13, "O2": -1.1, "O3": -1.18}, "mean_basin_volumes_Å3": {"Mn": 8.2, "O": 11.9}}, "ground_state": {"method": "r²SCAN+U", "program": "our DFT code", "energy_above_hull_meV_per_atom": 0, "magnetic_order": "antiferromagnetic", "kind_of_order_is_decided_in_this_method": false}, "run_times": {"this_property": ["Our DFT code, r²SCAN+U single point with Bader charges (26 atoms, 160 k-points, spin-polarised): 40 s on 16 vCPUs (AMD EPYC)."]}}